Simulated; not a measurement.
{"material": "amorphous Zr₅₃La₂₄Hf₂₃ oxide", "family": "amorphous high-κ oxides", "design": {"base": "Zr", "second": "Hf", "second_percent": 23, "third": "La", "third_percent": 24, "fourth": null, "fourth_percent": 0, "nitrogen": 0}, "nominal_atomic_percent": {"Hf": 7.99, "La": 8.33, "O": 65.28, "Zr": 18.4}, "method": "One cell of this glass, which learned potentials quenched from the melt and DFT then relaxed. One cell's values scatter about the glass's. Springs kept the hot anions from pairing. So fast a quench leaves more disorder than a real glass has, and the composition may really crystallise or unmix. VASP then calculated the cells in r²SCAN+rVV10 at one k-point, without spin. A cell counts as relaxed if no force is over 0.15 eV/Å. A learned potential proposes how the ions follow a strain or a field, and directions in which it slides are pinned. That can leave one cell's modulus a fifth too high. The moduli are Voigt's averages, an upper bound. Neighbours are counted within 1.32 times the cation's usual distance to its three nearest anions, and their means are over the cations. The mean bond length averages each kind of bond's median. The formation energy is from the elements' crystals and molecules, whose runs had their own cutoff and k-meshes, with no correction. The electrons' responses are plain r²SCAN's. The spectrum is of independent electrons on a finer mesh, with the empty bands raised by HSE06's shift. Tauc's line is fitted where α is 30,000 to 200,000 per cm, and no gap is given where it ends well below the cells' lowest transitions. The index is at 633 nm, from ε∞ in a finite field, with that spectrum's dispersion.", "check_against_measurements": {"summary": "Against measurements on dense films and bulk glasses of oxides and oxynitrides, this method's mean error, and its root-mean-square error in a change, were: density 1% low and 5% (45 cases); Young's modulus 18% low and 21% (29 cases); index 1% high and 3% (34 cases); dielectric constant κ 3% low and 37% (76 cases); Tauc gap 13% low and 23% (31 cases, and 1 with no value). Over amorphous materials of all sorts, they were 1% high and 2% for 50 bond lengths, and 1% high and 13% for 53 coordination numbers. No formation energy or thermal conductivity was compared.", "properties": {"density": {"bar": "met", "least_change_taken_as_resolved": "12%"}, "Young's modulus": {"bar": "missed, with an error in a change of 21% (23% among films), against a bar of 11% and 64% for predicting no change", "least_change_taken_as_resolved": "26%"}, "refractive index": {"bar": "missed, with an error in a change of 4.1% among films, against a bar of 3.5% and 19% for predicting no change", "least_change_taken_as_resolved": "7%"}, "dielectric constant κ": {"bar": "missed, with an error in a change of 37% (45% among films), against a bar of 15% and 90% for predicting no change", "least_change_taken_as_resolved": "57%"}, "Tauc gap": {"bar": "missed, with an error in a change of 23%, against a bar of 9% and 39% for predicting no change", "least_change_taken_as_resolved": "26%"}, "mean bond length": {"bar": "missed, with an error in a change of 2.7% among films, against a bar of 2% and 22% for predicting no change", "least_change_taken_as_resolved": "4%"}, "mean coordination number": {"bar": "missed, with an error in a change of 13% (15% among films), against a bar of 10% and 69% for predicting no change", "least_change_taken_as_resolved": "17%"}}}, "known_limit": "In the comparison with measurements, five of nine films with much La or Zr had a calculated κ of 1.6 to 1.8 times the measured one, though two of LaLuO₃ had a third too little. So a rise in κ that comes from adding either may not be real.", "atoms_in_the_cell": {"Hf": 8, "La": 8, "O": 64, "Zr": 18}, "density_g_per_cm3": 6.75, "youngs_modulus_gpa": 144.647, "mean_coordination": 6.824, "mean_bond_length_angstrom": 2.251, "formation_energy_ev_per_atom": -3.724, "static_dielectric_constant": 23.522, "refractive_index": 2.158, "tauc_gap_ev": 5.164, "bulk_modulus_gpa": 127.479, "shear_modulus_gpa": 55.171, "electronic_dielectric_constant": 4.507, "hse06_gap_between_levels_at_gamma_ev": 5.179, "failures": [], "structure_from_the_learned_potential": {"cubic_cell_side_angstrom": 10.868, "positions_angstrom": {"Hf": [[4.988, 8.692, 8.327], [10.102, 5.137, 8.533], [1.711, 2.19, 9.96], [6.594, 3.293, 0.688], [2.084, 4.379, 4.205], [9.951, 1.931, 8.514], [5.489, 0.538, 3.287], [1.473, 7.197, 6.51]], "La": [[7.504, 0.02, 6.682], [1.704, 0.985, 3.119], [3.563, 8.826, 3.879], [8.807, 0.871, 1.094], [6.996, 3.629, 7.304], [8.795, 6.419, 0.625], [1.814, 6.665, 10.574], [3.849, 1.646, 6.245]], "O": [[5.547, 7.344, 3.98], [3.273, 7.723, 5.862], [1.205, 9.356, 3.782], [9.3, 8.886, 6.987], [1.715, 2.446, 1.122], [3.144, 8.61, 9.473], [10.464, 2.374, 2.954], [3.703, 6.024, 8.649], [0.918, 0.953, 8.349], [8.575, 3.38, 1.073], [10.832, 0.502, 4.96], [5.679, 4.306, 2.417], [1.155, 9.203, 6.73], [8.482, 9.167, 0.02], [9.092, 1.973, 6.631], [1.469, 4.768, 2.25], [5.888, 1.482, 7.773], [10.546, 2.156, 10.514], [9.092, 7.019, 8.981], [8.825, 3.596, 8.808], [6.251, 4.899, 5.218], [9.645, 5.37, 2.579], [4.776, 8.354, 1.47], [0.522, 9.155, 9.462], [5.965, 1.881, 4.946], [1.033, 6.196, 8.219], [6.885, 10.216, 2.158], [7.144, 7.52, 1.948], [0.08, 7.188, 5.145], [5.265, 10.195, 10.148], [3.295, 3.011, 3.271], [10.778, 7.484, 0.672], [8.448, 10.125, 4.771], [8.588, 3.713, 4.586], [5.885, 9.899, 4.55], [3.966, 5.728, 0.737], [1.651, 2.551, 5.188], [5.618, 7.421, 6.837], [3.995, 0.031, 1.982], [6.998, 9.094, 8.103], [8.972, 0.226, 8.825], [4.54, 2.525, 0.527], [0.612, 3.539, 8.187], [6.892, 1.471, 10.608], [10.564, 5.043, 10.571], [9.105, 5.538, 6.758], [5.827, 7.627, 9.951], [6.613, 5.404, 0.461], [2.373, 4.159, 10.175], [9.512, 8.478, 3.241], [6.828, 5.695, 8.238], [4.376, 4.095, 6.772], [5.822, 3.601, 9.528], [3.668, 5.727, 3.744], [0.011, 10.746, 1.511], [3.639, 0.31, 4.427], [8.023, 7.227, 5.11], [3.297, 2.424, 8.534], [2.4, 5.35, 6.053], [2.801, 0.439, 10.172], [0.149, 4.496, 4.881], [2.199, 8.526, 1.429], [6.754, 1.959, 2.427], [3.927, 10.286, 7.577]], "Zr": [[5.068, 1.449, 9.622], [7.756, 7.214, 7.166], [6.528, 9.054, 0.49], [6.742, 3.435, 3.934], [10.352, 2.489, 5.024], [5.354, 6.372, 2.172], [5.423, 5.629, 9.67], [3.29, 3.827, 1.406], [9.49, 5.758, 4.547], [0.217, 8.887, 2.014], [9.488, 9.108, 9.066], [1.956, 10.087, 8.377], [10.657, 3.742, 1.393], [4.567, 5.99, 5.649], [3.463, 9.703, 0.45], [7.343, 8.652, 3.754], [10.358, 9.406, 5.112], [2.682, 4.401, 8.0]]}}, "structure_relaxed_by_dft": {"cubic_cell_side_angstrom": 10.859, "positions_angstrom": {"Hf": [[4.973, 8.683, 8.314], [10.097, 5.142, 8.538], [1.721, 2.188, 9.962], [6.595, 3.287, 0.673], [2.092, 4.384, 4.207], [9.947, 1.941, 8.528], [5.474, 0.545, 3.27], [1.469, 7.2, 6.511]], "La": [[7.511, 0.028, 6.7], [1.695, 0.975, 3.133], [3.555, 8.822, 3.867], [8.794, 0.86, 1.112], [7.024, 3.636, 7.267], [8.788, 6.403, 0.632], [1.81, 6.638, 10.574], [3.859, 1.655, 6.226]], "O": [[5.551, 7.335, 3.984], [3.278, 7.733, 5.878], [1.204, 9.343, 3.784], [9.292, 8.868, 6.99], [1.722, 2.449, 1.131], [3.136, 8.597, 9.452], [10.434, 2.36, 2.956], [3.717, 6.024, 8.6], [0.918, 0.962, 8.363], [8.562, 3.384, 1.077], [10.82, 0.498, 4.959], [5.65, 4.295, 2.399], [1.139, 9.201, 6.729], [8.487, 9.168, 0.045], [9.083, 1.973, 6.648], [1.481, 4.761, 2.253], [5.903, 1.487, 7.755], [10.542, 2.166, 10.526], [9.086, 7.0, 8.989], [8.815, 3.605, 8.822], [6.261, 4.911, 5.186], [9.636, 5.355, 2.585], [4.766, 8.344, 1.467], [0.52, 9.153, 9.464], [5.96, 1.883, 4.927], [1.04, 6.185, 8.214], [6.867, 10.213, 2.144], [7.131, 7.51, 1.937], [0.082, 7.177, 5.138], [5.252, 10.18, 10.138], [3.312, 3.01, 3.29], [10.769, 7.468, 0.671], [8.432, 10.127, 4.772], [8.578, 3.701, 4.615], [5.867, 9.891, 4.524], [3.964, 5.722, 0.722], [1.652, 2.548, 5.193], [5.635, 7.428, 6.822], [3.969, 0.026, 1.981], [6.999, 9.079, 8.132], [8.977, 0.228, 8.834], [4.534, 2.511, 0.519], [0.605, 3.536, 8.173], [6.887, 1.455, 10.593], [10.568, 5.028, 10.566], [9.091, 5.519, 6.758], [5.8, 7.617, 9.942], [6.608, 5.392, 0.457], [2.383, 4.16, 10.159], [9.492, 8.489, 3.231], [6.811, 5.692, 8.224], [4.365, 4.089, 6.72], [5.815, 3.588, 9.523], [3.661, 5.744, 3.728], [0.025, 10.737, 1.511], [3.632, 0.304, 4.422], [8.031, 7.236, 5.109], [3.291, 2.43, 8.517], [2.391, 5.364, 6.041], [2.803, 0.438, 10.16], [0.156, 4.492, 4.871], [2.199, 8.507, 1.43], [6.742, 1.958, 2.411], [3.927, 10.297, 7.58]], "Zr": [[5.068, 1.444, 9.602], [7.754, 7.213, 7.161], [6.522, 9.038, 0.474], [6.74, 3.434, 3.915], [10.35, 2.49, 5.031], [5.345, 6.368, 2.166], [5.417, 5.616, 9.66], [3.308, 3.824, 1.417], [9.474, 5.747, 4.559], [0.215, 8.875, 2.011], [9.473, 9.103, 9.075], [1.952, 10.087, 8.375], [10.649, 3.727, 1.397], [4.576, 6.003, 5.643], [3.452, 9.687, 0.443], [7.329, 8.648, 3.746], [10.343, 9.395, 5.108], [2.675, 4.399, 7.983]]}}, "run_times": ["melt and quench on the learned potential PET-MAD-S 1.6 (with VASP's single points, to correct its pressure), 6 runs (98 atoms): 8,192 to 9,173 s each on 4 vCPUs (AMD EPYC).", "r²SCAN+rVV10 relaxation in VASP, 6 runs (98 atoms): 389 to 1,915 s each on 16 vCPUs (AMD EPYC).", "r²SCAN response to a field in VASP, 4 runs (98 atoms): 1,600 to 3,733 s each on 16 vCPUs (AMD EPYC, Intel Xeon).", "r²SCAN+rVV10 force constants in VASP, 4 runs (98 atoms): 953 to 1,155 s each on 16 vCPUs (AMD EPYC).", "r²SCAN+rVV10 elastic constants in VASP, 6 runs (98 atoms): 1,165 to 2,178 s each on 16 vCPUs (AMD EPYC, Intel Xeon).", "HSE06 levels in VASP, 4 runs (98 atoms): 415 to 543 s each on 16 vCPUs (AMD EPYC).", "r²SCAN optical spectrum in VASP, 4 runs (98 atoms): 820 to 1,617 s each on 16 vCPUs (AMD EPYC, Intel Xeon)."]}